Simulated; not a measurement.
{"conductor": "MoP (WC type)", "boundary": "(11-22) twin boundary", "disorientation_deg": 104, "series": ["The resistance of grain boundaries in MoP (WC type): twins by 180° on planes through [1-100]", "The resistance of grain boundaries in MoP (WC type): twins by 180° about the boundary's normal", "The resistance of the (11-22) twin boundary in WC type conductors"], "method": "Landauer transmission at zero bias between two semi-infinite perfect crystals, from plane-wave PAW DFT in our DFT code, in r²SCAN, PBEsol and LAK (the meta-GGA of Lebeda, Aschebrock and Kümmel), all on one structure. The junction's potential comes from a slab of 88 atoms, with about 15 Å or more of each crystal, k-points that span 57 Å or more, Fermi–Dirac occupations at 300 K and no search for lower electronic states. Each crystal's potential comes from a bulk run of its own. The plane waves fade out smoothly around 450 eV in r²SCAN, 300 eV in PBEsol and 570 eV in LAK. The conductance per area, G, is averaged over the electrons' energies at 300 K, with the atoms at rest, and is summed over 732 inequivalent k-points in r²SCAN, which the program refined. With G₁ and G₂ the perfect crystals' ballistic conductances, the specific resistance is 1/G − (1/G₁ + 1/G₂)/2, a formula that takes the arriving electrons' directions to be randomised. 1 fΩ m² is 10⁻¹⁵ Ω m². In r²SCAN, PBEsol and LAK we left out the program's second self-consistent run, at 300 K and on refined k-points.", "structure_found_by": "The clean boundary is flat, ordered and at 0 K. 580 trials on interatomic potentials, ranked by the learned potential PET-MAD, proposed its forms, at the crystal's own composition. r²SCAN relaxed the best in a periodic bicrystal, whose boundaries are about 14 Å apart, and this is the lowest that ended soundly, or the simplest that ties with it. It was then set between two perfect crystals at r²SCAN's lattice, which were held at the offset of that bicrystal's grains, and r²SCAN relaxed the 20 Å between them again, in a slab with about 7 Å or more of each.", "tests": "On 15 ordered grain boundaries in 11 conductors, 25 Å of each crystal in the slab changed the resistance by at most 0.5%. Relaxing a region about 10 Å thicker around each of those boundaries changed its resistance by at most 2%. As a second code, SIESTA with TBtrans repeated 200 of our smaller ordered boundaries in PBEsol, on the same structures and by the same formula. Of those, 95 had a guest, and 183 were drawn at random. It gave no result on 2 more. Our DFT code's whole resistance differed from SIESTA's by a median 1.3%, and by at most 20%.", "lab_check": "We found no usable measurement of the resistance of a boundary or fault in such a compound. On elemental metals' clean boundaries this method missed its lab check, as in earlier studies, since real polycrystals resisted up to several times as much.", "results": {"r²SCAN": {"specific_resistance_fOhm_m2": 2.08, "conductance_per_fOhm_m2": 0.2845, "perfect_crystal's_ballistic_conductance_per_fOhm_m2": 0.697, "percent_of_channels_reflected": 59.2, "program's_estimate_of_the_k_sum's_error_in_the_conductance_percent": 0.7}, "PBEsol": {"specific_resistance_fOhm_m2": 2.0, "conductance_per_fOhm_m2": 0.2942, "perfect_crystal's_ballistic_conductance_per_fOhm_m2": 0.715, "percent_of_channels_reflected": 58.8, "program's_estimate_of_the_k_sum's_error_in_the_conductance_percent": 0.7}, "LAK": {"specific_resistance_fOhm_m2": 2.17, "conductance_per_fOhm_m2": 0.2749, "perfect_crystal's_ballistic_conductance_per_fOhm_m2": 0.683, "percent_of_channels_reflected": 59.7, "program's_estimate_of_the_k_sum's_error_in_the_conductance_percent": 0.7}}, "range_across_methods_as_percent_of_their_mean": 8.3, "resistivity_that_one_such_boundary_across_a_line_every_10_nm_would_add_uOhm_cm": {"r²SCAN": 20.8, "PBEsol": 20.0, "LAK": 21.7}, "copper_calculated_likewise": {"boundary": "Σ5 (210)[001] symmetric tilt boundary", "specific_resistance_fOhm_m2": {"r²SCAN": 0.142, "PBEsol": 0.14, "LAK": 0.146}, "this_boundary's_over_that": {"r²SCAN": 15, "PBEsol": 14, "LAK": 15}}, "the_boundary": {"about": "In r²SCAN, for the clean boundary in the periodic bicrystal. A bond joins unlike atoms within 3.07 Å. An atom is disturbed if its neighbours lie, as a root mean square, over a tenth of the shortest bond from their places in either grain.", "lattice_constants_A": [3.235, 3.235, 3.181], "energy_J_m2": 1.117, "excess_volume_A3_per_A2": 0.08, "repeat's_area_A2": 25.4, "the_boundary's_plane_is": "no mirror or glide plane", "disturbed_atoms_per_nm2": 31.5, "net_bonds_missing_per_nm2": 0.0, "shortest_distances_A": {"bicrystal": {"Mo–Mo": 3.01, "Mo–P": 2.37, "P–P": 2.6}, "bulk": {"Mo–Mo": 3.18, "Mo–P": 2.45, "P–P": 3.18}}}, "its_electrons": {"method": "r²SCAN", "percent_reflected_at_0.15_eV_below_the_Fermi_level_at_it_and_0.15_eV_above": [55, 59, 65], "least_and_most_Bader_charge_e": {"between_the_crystals": {"P": [-0.82, -0.76], "Mo": [0.77, 0.81]}, "in_the_lower_crystal": {"P": -0.81, "Mo": 0.81}}}, "structure": {"repeat_in_the_plane_A": [[5.6036, 0.0, 0.0], [0.0, 4.5373, 0.0]], "lower_crystal": {"fills_the_heights_below_A": 3.443, "vectors_A": [[0.0, -4.5373, 0.0], [5.6036, 0.0, 0.0], [-2.8018, 1.1534, 1.1342]], "atoms_A": [["Mo", 3.522, 0.558, 6.279], ["P", 2.588, 0.596, 8.547]]}, "atoms_between_A": [["P", 2.588, 0.518, 4.007], ["Mo", 3.525, 2.786, 4.009], ["P", 5.391, 1.671, 5.148], ["Mo", 0.72, 3.941, 5.145], ["P", 2.589, 2.825, 6.272], ["Mo", 3.524, 0.555, 6.274], ["Mo", 0.723, 1.711, 7.415], ["P", 5.396, 3.981, 7.42], ["Mo", 3.521, 2.857, 8.533], ["P", 2.591, 0.589, 8.543], ["P", 5.384, 1.753, 9.681], ["Mo", 0.716, 4.015, 9.69], ["Mo", 3.508, 0.625, 10.793], ["P", 2.583, 2.875, 10.795], ["Mo", 0.728, 1.777, 11.966], ["P", 5.381, 4.089, 12.006], ["Mo", 3.533, 2.831, 12.966], ["P", 2.529, 0.535, 13.164], ["P", 0.272, 2.804, 14.219], ["Mo", 4.872, 0.563, 14.417], ["P", 3.024, 1.821, 15.376], ["Mo", 2.074, 4.046, 15.417], ["P", 0.219, 0.606, 16.588], ["Mo", 4.897, 2.894, 16.59], ["Mo", 2.086, 1.747, 17.693], ["P", 3.021, 4.022, 17.701], ["P", 0.211, 2.858, 18.84], ["Mo", 4.884, 0.589, 18.85], ["P", 3.01, 1.712, 19.963], ["Mo", 2.079, 3.98, 19.968], ["P", 0.212, 0.556, 21.111], ["Mo", 4.882, 2.824, 21.108], ["P", 3.014, 3.94, 22.235], ["Mo", 2.082, 1.672, 22.237], ["P", 0.214, 2.787, 23.375], ["Mo", 4.88, 0.517, 23.373]], "upper_crystal": {"fills_the_heights_above_A": 23.939, "vectors_A": [[0.0, 4.5373, 0.0], [-5.6036, 0.0, 0.0], [2.8018, -1.1534, 1.1342]], "atoms_A": [["Mo", 2.082, 3.98, 19.97], ["P", 3.016, 3.942, 22.238]]}}, "run_times": ["r²SCAN relaxation between two leads, in our DFT code (60 atoms): 12 s on one H100.", "r²SCAN transmission in our DFT code (88 atoms): 58 s on one H100.", "PBEsol transmission in our DFT code (88 atoms): 53 s on one H100.", "LAK transmission in our DFT code (88 atoms): 79 s on one H100."]}